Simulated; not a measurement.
{"formula": "SrBiO3", "space_group": "C2/c", "property": "point defect", "of": {"defect": "C on O's site", "site": ["O", "8f", 0.1523, 0.4587, 0.8309]}, "method": {"name": "r²SCAN supercell at one k-point, searched from several starting structures in PBEsol, corrected for its size, and set against HSE06's band edges", "program": "VASP 6.6.1, with our DFT code for the band edges and the permittivity, and pydefect 0.10.1 for the correction", "known_error": "Twenty-four acceptors' levels were 0.26 eV from measured ones on average, and mostly too deep; formation energies were 0.5 eV off for Schottky and Frenkel pairs, nearly all in halides, and a like calculation of neutral oxygen vacancies was 0.8 eV off."}, "notes": ["The band edges are HSE06's, by our DFT code, 1.4 eV apart. Aligned by the mean electrostatic potential, HSE06's valence-band top lies 0.37 eV below r²SCAN's, and its conduction-band bottom 0.12 eV above r²SCAN's, whose gap is 0.89 eV with the supercell's settings. These values leave out spin–orbit coupling, which narrows the ground state's gap by 0.07 eV. Unless it is said below, a deep level stays put while those edges move, so its depth changes by that edge's shift.", "Only the nearest neighbours are listed, so longer bonds may be left out."], "caution": "Some of these results are doubtful; see the notes after them.", "values": {"stable_charges": null, "transition_levels": null, "formation_energy_with_fermi_level_at_valence_band_top_eV": null, "formation_energy_with_fermi_level_in_mid_gap_eV": null}, "structure": {"cell": {"a": 10.582, "b": 6.047, "c": 10.328, "beta": 109.21}, "sites": [["Sr", "8f", 0.1371, 0.2038, 0.6311], ["Bi", "4c", 0.25, 0.25, 0], ["Bi", "4e", 0, 0.276, 0.25], ["O", "8f", 0.0786, 0.2313, 0.0647], ["O", "8f", 0.1523, 0.4587, 0.8309], ["O", "8f", 0.1759, 0.027, 0.3736]], "relaxed_in": "r²SCAN", "starting_structure": "a calculated one from the Alexandria database"}, "ground_state": {"method": "r²SCAN", "program": "our DFT code", "energy_above_hull_meV_per_atom": 14, "magnetic_order": "none"}, "notes_on_the_results": {"notes": ["Charges from +2 to −2 were calculated, in a supercell of 60 atoms whose images lie 10.3 Å apart. There, at one mean-value k-point, away from Γ, VASP relaxed 17 defect structures with PBEsol, and then, with r²SCAN, the best at each charge that the defect held. A relaxation stops, often at its first step in the second functional, once it is predicted to gain under 4 meV more in the first or 8 meV in the second, and that gain is counted. One that runs out of steps may have up to 50 meV left. The size correction (after Kumagai and Oba) uses a static permittivity of 23 to 31 by axis. Of three sites it is on the one that is lowest at a charge of −2, by 0.08 and 0.17 eV in PBEsol. Its other charges were started only there, and on another site its levels may differ.", "The defect's levels aren't settled, since at a charge of +2, +1 and 0 the whole cell rearranged. Started from the same rearrangement, the perfect supercell gains nothing that matters in PBEsol, so the rearrangement is the defect's own, and reaches too far for this cell.", "The study goes on without counting those runs of the defect, so none of the numbers below is settled. That leaves no calculated state at a charge of +2, though one there may be stable. It may lie far lower, so any formation energy below may be far too high, and any charge beyond those that were calculated is a guess. As the Fermi level rises through the gap, the defect's charge goes from +1 to −1, then −2. (+1/−1) lies 1.05 eV above the valence-band top and 0.33 eV below the conduction-band bottom. It takes more than one electron at once, but there the charge 0 lies 0.06 eV higher, so near that a negative U isn't shown. (−1/−2) lies 1.27 eV above the valence-band top and 0.12 eV below the conduction-band bottom.", "At a charge of −2, it has 2 Bi at 2.17 to 2.20 Å and 1 Sr at 2.60 Å, where O had 2 Bi at 2.13 to 2.23 Å and 1 Sr at 2.54 Å, and lies 0.3 Å off the site. At a charge of −1, with one unpaired electron and 62% of the atoms' spin on one C, it has 2 Bi at 2.23 Å and 1 Sr at 2.60 Å, where O had 2 Bi at 2.13 to 2.23 Å and 1 Sr at 2.54 Å, and lies 0.3 Å off the site. At a charge of +1, with one unpaired electron and 66% of the atoms' spin on one C, it has 2 Bi at 2.24 Å and 1 Sr at 2.65 Å, where O had 2 Bi at 2.13 to 2.23 Å and 1 Sr at 2.54 Å.", "Formation energy, not settled: 11.29 eV with the Fermi level in mid-gap (10.60 eV at the valence-band top and 11.20 eV at the conduction-band bottom), with chemical potentials, counted from the elements at 0 K, of −4.68 eV for C and −0.70 eV for O, in equilibrium with solid Sr₄Bi₂O₉ (structure by analogy), solid SrBi₂O₄ from the Materials Project, solid Sr₂Bi₂O₇ (structure by analogy) and solid SrCO₃ from the Materials Project. By these energies the crystal can't form from O₂ at 1000 K and 1 bar (−1.10 eV for O), so, of the growths that its competing phases allow, the one that needs the least of that gas is taken, whether or not it is the best. These energies put the crystal 11 meV per atom above its competing phases of other formulas, which is within the functional's error, so it is taken as level with them, which narrows the chemical potentials' range or fixes them.", "At a charge of −1 the defect can capture a hole from the valence-band top, which frees 0.99 eV. Its luminescence isn't settled, since its levels aren't, so these numbers are only for information. The atoms then move, by 6.0 amu^½ Å in mass-weighted distance, and give 0.77 eV to phonons, so the emission peaks at 0.21 eV. Of that relaxation, 0.09 eV is the correction for the cell's size, mostly for the ions' polarisation beyond it. The motion and its forces are only those within the cell. By the forces that set off that motion, the phonons' mean energy is 25 meV, and so the Huang–Rhys factor is 31. That makes the band 0.33 eV wide at half its height in the cold, and 0.49 eV at 300 K. The two states' parabolas cross 0.01 eV up, which is the classical barrier to capture without light. Any error in HSE06's gap passes into these energies. This capture is at the level (0/−1), 0.99 eV above the valence-band top and 0.40 eV below the conduction-band bottom. That isn't among the levels above, since the state at a charge of 0 misses being stable by 0.06 eV where it comes nearest. In that state, it has 2 Bi at 2.21 Å and 2 Sr at 2.66 Å, where O had 2 Bi at 2.13 to 2.23 Å and 2 Sr at 2.54 to 2.60 Å, and lies 0.3 Å off the site.", "At a charge of +1 and 0 at least one starting structure didn't settle, or rearranged the whole cell, and is left out. That near the conduction-band bottom, and at so high a charge, (−1/−2) may not lie in the gap at all, given the error of the correction for the cell's size.", "These further numbers aren't settled. States at a charge of +2, +1 and 0 aren't counted, since the whole cell rearranged. If they are counted, then by r²SCAN's own states, at +2, +1, 0, −1 and −2, (+2/0) lies 0.51 eV below the conduction-band bottom, and the uncounted state at a charge of +1 misses being stable by 0.16 eV. The formation energy in mid-gap is then 7.38 eV, under the conditions of growth that favour the defect most.", "The remaining notes are on the crystal's structure and ground state.", "The crystal lies 14 meV per atom above another structure of this formula, a measured one (COD 1008815) in space group P2_1/c.", "At its size, the gap in r²SCAN is typically 20 to 40% too narrow, by our tests, and can be under half the real one."]}, "run_times": {"this_property": ["Our DFT code, r²SCAN single point (20 atoms, 32 k-points): 10 s on 4 vCPUs (AMD EPYC).", "Our DFT code, HSE06 single point with band energies (20 atoms, 64 k-points, bands at 2 k-points): 3.6 min on 16 vCPUs (Intel Xeon).", "Our DFT code, r²SCAN single point with band energies (20 atoms, 64 k-points, bands at 4 k-points): 13 s on 4 vCPUs (AMD EPYC).", "Our DFT code, r²SCAN DFPT Γ-point phonons, permittivity and Born charges with their ground state (20 atoms, 72 k-points, further k-points of its own for the field's response): 2.0 min on 16 vCPUs (AMD EPYC).", "pydefect, finite-size charge corrections, 20 runs: 2 to 3 s each on 4 vCPUs, summing to 43 s.", "Its runs, timed or not, include those on the perfect crystal, and any on an element, but not those behind its hull of competing phases."]}}